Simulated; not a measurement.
{"formula": "ZnInAsSe", "space_group": "R3m", "property": "refractive index and optical absorption", "method": {"name": "r²SCAN+rVV10 by independent particles, moved to HSE06's gap, without excitons, local fields, phonons or spin–orbit coupling", "program": "dft", "known_error": "In our tests on 54 crystals with direct gaps over 1.2 eV, it missed the refractive index measured below the gap by 3% on average, while Abbe numbers were about a quarter too high, and absorption near the edge was often only half the measured."}, "notes": ["The onsets share the error of HSE06's gap. In our tests on 150 semiconductors to which it gave 1 to 4 eV, HSE06 missed the measured gap by 0.3 eV on average, and was up to about 1 eV too narrow in ionic ones."], "caution": "Some of these results are doubtful; see the notes after them.", "structure": {"cell": {"a": 4.173, "c": 20.275}, "sites": [["Zn", "3a", 0, 0, 0], ["In", "3a", 0, 0, 0.4971], ["As", "3a", 0, 0, 0.1193], ["Se", "3a", 0, 0, 0.628]], "relaxed_in": "r²SCAN+rVV10", "starting_structure": "a calculated one from the Alexandria database"}, "values": {"refractive_index_at_long_wavelengths": 2.9, "electronic_permittivity": 8.42, "refractive_index_at_589_nm": 3.17, "refractive_index_at_589_nm_by_polarisation": {"across c": 3.17, "along c": 3.16}, "birefringence_at_long_wavelengths": 0.054, "birefringence_at_589_nm": 0.007, "abbe_number": null, "onset_of_direct_absorption_at_1_per_μm_eV": 1.1, "onset_above_band_gap_eV": 0.07, "onset_of_direct_absorption_at_10_per_μm_eV": 2.59, "direct_absorption_at_589_nm_per_μm": 4.8, "efficiency_of_an_ideal_solar_cell_0.5_μm_thick_by_direct_absorption_percent": 28.3}, "ground_state": {"method": "r²SCAN+rVV10", "program": "dft", "energy_above_hull_meV_per_atom": 49, "magnetic_order": "none"}, "notes_on_the_results": {"notes": ["Every transition is moved up by 0.41 eV, which makes the least direct gap 1.03 eV, as in HSE06. That is also its band gap.", "The transition across r²SCAN+rVV10's least direct gap, at Γ, is allowed: its Kane energy 2|p|²/m is 6.0 eV, as a mean over polarisations (9.1 across c and 0.00 along c). That is summed over the 2 transitions within about 0.03 eV of the lowest.", "Some polarisation reaches 1 per μm at 1.06 eV, and at 1.46 eV all of them do, a spread of 0.39 eV. By axis, it is first reached at 1.06 eV across c and 1.46 eV along c.", "Up to 8 eV, the mean ε₂, smoothed, has peaks of 14 at 5.6 eV and 8.3 at 6.9 eV.", "Light of 589 nm lies above the direct gap, so the index there is the real part of a complex one, which we haven't tested and which can change fast with the wavelength. The mean index rises by 0.2114 from 656 to 486 nm, for an Abbe number of 10.3, which doesn't count, since the crystal absorbs at or near those wavelengths.", "Sunlight (AM1.5G) offers 46.7 mA/cm² above the band gap of 1.03 eV, of which a film 500 nm thick on a mirror, with no reflection at its front, absorbs 41.8. With only the radiative loss of a perfect absorber with that gap, a film's efficiency would be 28.3%.", "Spin–orbit coupling, which is left out, narrows the least direct gap by 0.14 eV, and may move the onsets by as much.", "The remaining notes are on the crystal's structure and ground state.", "At its size, the gap in r²SCAN+rVV10 is typically 20 to 40% too narrow, by our tests, and can be under half the real one."]}, "run_times": {"this_property": ["HSE06 single point with band energies (4 atoms, 196 k-points, bands at 1 k-point): 24 s on 16 vCPUs (AMD EPYC).", "r²SCAN+rVV10 single point with independent-particle optics, 2 runs (4 atoms, 338 k-points): 12 s (1 k-point for the optics, 7 empty bands) and 6.8 min (20 empty bands) on 4 vCPUs (AMD EPYC).", "Together these used 35 vCPU-minutes."]}}